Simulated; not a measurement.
{"formula": "BaBAsO5", "space_group": "P3_121", "property": "relaxed structure and formation energy", "method": {"name": "r²SCAN", "program": "dft", "known_error": "On oxides and halides in our tests, it missed measured formation enthalpies by 0.07 eV per atom and volumes by 1% on average. Its competing phases and elements may have used any of our builds. Put on one zero, their energies agreed within 0.13 meV per atom in nine of ten, but about one magnetic run in fifty ended in another state."}, "notes": ["The hull is built from a list of measured and predicted phases of these elements, in the same method. Most of those were relaxed by a learned potential and then loosely by DFT, which in a few left the potential's cell as it was.", "A label such as O1 counts that element's sites, in the structure's order.", "Our list of phases has no other structure of this formula, so none was compared.", "The gap in r²SCAN is typically 20 to 30% too narrow, by our tests."], "structure": {"cell": {"a": 7.32, "c": 7.122}, "sites": [["Ba", "3a", 0.3905, 0, "1/3"], ["B", "3a", 0.9037, 0, "1/3"], ["As", "3b", 0.3951, 0, "5/6"], ["O", "3b", 0.9715, 0, "5/6"], ["O", "6c", 0.1438, 0.3225, 0.023], ["O", "6c", 0.1508, 0.5845, 0.3151]], "relaxed_in": "r²SCAN", "before_relaxation": {"source": "a measured one from the Crystallography Open Database", "space_group": "P3_1", "cell": {"a": 7.267, "c": 7.106}, "sites": [["Ba", "3a", 0.0001, 0.3918, 0], ["B", "3a", 0.0894, 0.0887, 0.3299], ["As", "3a", 0.3975, 0.0002, 0.1685], ["O", "3a", 0.0031, 0.971, 0.5019], ["O", "3a", 0.147, 0.3211, 0.3568], ["O", "3a", 0.1475, 0.5838, 0.6488], ["O", "3a", 0.3232, 0.1435, 0.311], ["O", "3a", 0.5621, 0.4137, 0.6798]]}}, "values": {"formation_energy_eV_per_atom": -2.397, "energy_above_hull_meV_per_atom": 0, "cohesive_energy_eV_per_atom": 5.56, "band_gap_eV": 4.58, "gap_is_direct": true, "least_direct_gap_eV": 4.58, "density_g_per_cm3": 4.57, "volume_Å3_per_atom": 13.77, "magnetic_order": "none", "dimensions_of_bonding": 3, "is_polar": false, "nearest_neighbours_Å": {"B–O": 1.45, "As–O": 1.65, "Ba–O": 2.65}, "neighbours": {"Ba": "10 O at 2.65 to 3.00 Å", "B": "4 O (2 at 1.45 and 2 at 1.52 Å)", "As": "4 O (2 at 1.65 and 2 at 1.73 Å) [AsO₄ tetrahedron, angles 104 to 119°]", "O1": "2 B at 1.45 Å (134° apart) and 2 Ba at 3.00 Å", "O2": "1 B at 1.52 Å, 1 As at 1.73 Å (B–O–As 124°) and 2 Ba at 2.88 and 2.98 Å", "O3": "1 As at 1.65 Å and 2 Ba at 2.65 and 2.82 Å"}, "lowest_mixture_of_other_formulas": [{"formula": "BaB4O7", "space_group": "Pnma", "share_of_atoms": 0.375, "formation_energy_eV_per_atom": -2.807, "structure_is_from": "the Materials Project"}, {"formula": "Ba2As2O7", "space_group": "P-1", "share_of_atoms": 0.344, "formation_energy_eV_per_atom": -2.28, "structure_is_from": "the Materials Project"}, {"formula": "BaAs2O6", "space_group": "P6_3/mcm", "share_of_atoms": 0.281, "formation_energy_eV_per_atom": -1.915, "structure_is_by_analogy": true}], "energy_above_that_mixture_meV_per_atom": -22}, "measured": ["Measured at an unlisted temperature, in space group P3_1: a = 7.267 Å and c = 7.106 Å (Park and Bluhm, Zeitschrift für Naturforschung B 51, 722, 1996; COD 9014439). The relaxed volume is 1.7% larger. The relaxed crystal is more symmetric than the measured one: its cell's shape differs by strains of up to 0.3%, and its atoms are displaced by up to 0.06 Å.", "Measured on BaBAsO5 (P31): volume 13.54 Å³/atom (diffraction)."], "notes_on_the_results": {"notes": ["DFT reaches this structure both by itself and after a learned potential has taken the relaxation's first steps. No distortion of lower symmetry was looked for, except any that an order of spins or orbitals brings, so the crystal may be unstable against one.", "The crystal's relaxation began in space group P3_1 with 24 atoms in the primitive cell, and ended within 0.03 Å of the higher symmetry of space group P3_121.", "Through its 10 O, Ba shares edges with 4 Ba, 4 B and 2 As, and corners with 2 Ba and 4 As. Through its 4 O, B shares edges with 4 Ba, and corners with 2 B (B–O–B 134°) and 2 As. Through its 4 O, As shares edges with 2 Ba, and corners with 4 Ba and 2 B.", "The formation energy is relative to bcc Ba, α-rhombohedral B, black As (not its usual form) and O₂ molecules.", "The relaxed crystal is itself among the listed phases, one from the Materials Project, and the Materials Project or the COD lists a sample in its space group.", "No moments survive from a start with parallel spins.", "The band gap is direct, at Γ."]}, "run_times": {"relaxation_and_ground_state": ["The learned potential PET-MAD, first guess at the structure, which DFT may not use (24 atoms): 16 s on 4 vCPUs (AMD EPYC).", "r²SCAN single point, 2 runs (24 atoms, 4×4×4 k-mesh, spin-polarised): 28 to 35 s each on 4 vCPUs (Intel Xeon 6975P-C).", "r²SCAN relaxation, 3 runs (24 atoms): from 16 s (3×3×3 k-mesh, 6 steps) to 63 s (4×4×4 k-mesh, 9 steps) on 4 vCPUs (Intel Xeon), summing to 2.1 min.", "r²SCAN single point with band energies, 2 runs (24 atoms, 4×4×4 k-mesh): 18 s (bands at 18 k-points) and 31 s (bands at 48 k-points) on 4 vCPUs (AMD EPYC 9R45).", "Together these used 17 vCPU-minutes."]}}